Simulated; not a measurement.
{"formula": "La2CoNiSn4", "space_group": "Amm2", "property": "Mössbauer parameters", "of": {"nucleus": "119Sn"}, "method": {"name": "r²SCAN", "program": "dft", "known_error": "In our tests its isomer shifts missed 27 measured ones by 0.12 mm/s on average, and its splittings were typically a quarter off, and too large for tin(II)."}, "notes": ["The parameters are for atoms at rest. Velocities are for the γ ray of 23.87 keV. The splitting has the sign of eQVzz, for the excited level's tabulated quadrupole moment Q of −132 mb (Stone, IAEA, INDC(NDS)-0833, 2021). A site's number counts its element's sites in the structure's order.", "The hyperfine field rests on the calculated magnetic order, leaves out its orbital and dipolar parts, and isn't given as a value. At Sb in Pd₂MnSb it was 15% too large (Phys. Rev. C 13, OSTI 7362589).", "The isomer shift is against CaSnO₃ or SnO₂, from the density at the nucleus by a straight line that is fitted to the measured shifts of 27 sites. How well it ranks similar crystals hasn't been tested.", "Spin–orbit coupling is left out, which can move the gradients at and beside Sn. In our tests it moved some heavy elements' by next to nothing, and Bi's in Bi₂Se₃ by over half.", "The gradients are those of the magnetic state, whose order, uneven filling of the orbitals or slight distortion can give a site a gradient or an asymmetry that the structure's symmetry forbids.", "The remaining notes are on the crystal's structure and ground state.", "r²SCAN puts the magnetic metals Cr, Fe and Co too low in energy beside many of their compounds, so one that has been made can seem unstable, most of all where that element is among its competing phases."], "caution": "The crystal's structure or ground state is in some doubt; see the notes after the results.", "structure": {"cell": {"a": 4.538, "b": 4.527, "c": 18.492}, "sites": [["La", "2a", 0, 0, 0], ["La", "2b", 0.5, 0, 0.2212], ["Co", "2a", 0, 0, 0.7892], ["Ni", "2b", 0.5, 0, 0.428], ["Sn", "2a", 0, 0, 0.3612], ["Sn", "2a", 0, 0, 0.6542], ["Sn", "2b", 0.5, 0, 0.5617], ["Sn", "2b", 0.5, 0, 0.8606]], "relaxed_in": "r²SCAN", "starting_structure": "a calculated one from the Open Quantum Materials Database"}, "values": {"sites": {"Sn1": {"isomer_shift_mm_per_s": 1.75, "quadrupole_splitting_mm_per_s": 1.22, "Vzz_1e21_V_per_m2": -14.7, "asymmetry": 0.12, "Vzz_axis": "along c", "contact_hyperfine_field_T": null}, "Sn2": {"isomer_shift_mm_per_s": 1.87, "quadrupole_splitting_mm_per_s": -0.94, "Vzz_1e21_V_per_m2": 11.2, "asymmetry": 0.32, "Vzz_axis": "along a", "contact_hyperfine_field_T": null}, "Sn3": {"isomer_shift_mm_per_s": 1.88, "quadrupole_splitting_mm_per_s": -0.93, "Vzz_1e21_V_per_m2": 10.9, "asymmetry": 0.41, "Vzz_axis": "along a", "contact_hyperfine_field_T": null}, "Sn4": {"isomer_shift_mm_per_s": 1.75, "quadrupole_splitting_mm_per_s": 1.19, "Vzz_1e21_V_per_m2": -14.4, "asymmetry": 0.04, "Vzz_axis": "along c", "contact_hyperfine_field_T": null}}, "mean_isomer_shift_mm_per_s": 1.82}, "ground_state": {"method": "r²SCAN", "program": "dft", "energy_above_hull_meV_per_atom": 14, "magnetic_order": "antiferromagnetic"}, "notes_on_the_results": {"notes": ["At Sn1 the calculation gives a contact hyperfine field of size 1.0 T.", "At Sn2 the calculation gives a contact hyperfine field of size 1.8 T.", "At Sn3 the calculation gives a contact hyperfine field of zero.", "At Sn4 the calculation gives a contact hyperfine field of zero.", "By Löwdin's projections, Sn1's valence shell holds 1.40 s and 2.92 p electrons, of which the p orbital along the axis of Vzz holds 1.12 electrons, and the two across it 0.90 each on average; Sn2's valence shell holds 1.36 s and 2.94 p electrons, of which the p orbital along the axis of Vzz holds 0.87 electrons, and the two across it 1.04 each on average; Sn4's valence shell holds 1.40 s and 2.92 p electrons, of which the p orbital along the axis of Vzz holds 1.11 electrons, and the two across it 0.90 each on average. These counts move charge from anions to cations, so they compare only between sites with like neighbours, and to about 0.03 electron. In our tests such counts followed large changes of a gradient, but not always those of about 10%. In a few test crystals an s electron was worth about +3.6 mm/s of shift, and a p electron −0.4.", "The remaining notes are on the crystal's structure and ground state.", "Only some starts reach its moments, and DFT often gives such a metal moments that the real one lacks, so this one's may not be real.", "In its magnetic order, a distortion shifts atoms by up to 0.04 Å, which is averaged out in the structure that is given."]}, "run_times": {"this_property": ["r²SCAN single point with electric field gradients, 2 runs (16 atoms, spin-polarised): 1.8 min (252 k-points) and 4.6 min (605 k-points) on 16 vCPUs (AMD EPYC).", "r²SCAN single point (16 atoms, 252 k-points, spin-polarised): 2.0 min on 16 vCPUs (AMD EPYC).", "Together these used 2.2 vCPU-hours."]}}